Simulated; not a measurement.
{"material": "amorphous Si oxynitride with 55% N", "nominal_atomic_percent": {"N": 33.59, "O": 27.48, "Si": 38.93}, "how_its_cells_were_made": "The learned potential PET-MAD-S 1.6 cooled 6 melts of about 101 atoms (starting temperature 3900 to 4200 K) at 85 to 92 K/ps, with its pressure corrected to DFT's, to 45% of their starting temperature, and then to 300 K in a few ps. VASP, in r²SCAN+rVV10 without spin, then relaxed each glass's atoms and volume at 0 K. Springs kept the hot anions from pairing. So fast a quench leaves more disorder than a real glass has, and the composition may really crystallise or unmix.", "cell": "Number 2 of 6. One cell's values scatter about the glass's.", "atoms_in_the_cell": {"N": 34, "O": 29, "Si": 40}, "structure": {"method": "A learned potential's quench, last relaxed in r²SCAN+rVV10 by our DFT code.", "cubic_cell_side_angstrom": 10.639, "positions_angstrom": {"N": [[1.05, 8.52, 10.02], [2.89, 4.16, 1.13], [9.82, 9.82, 1.11], [5.56, 5.24, 2.01], [0.09, 7.27, 2.0], [0.9, 0.83, 10.44], [9.65, 1.36, 6.66], [5.12, 8.21, 1.32], [4.32, 0.39, 8.4], [6.17, 1.72, 10.09], [9.7, 10.12, 8.83], [7.88, 8.01, 8.38], [4.87, 4.74, 7.34], [3.33, 2.68, 5.93], [2.37, 5.06, 5.9], [8.24, 3.03, 8.65], [3.83, 8.84, 3.32], [1.1, 7.0, 7.52], [3.55, 3.48, 3.61], [1.44, 9.65, 4.23], [1.5, 10.07, 7.69], [6.97, 6.63, 10.59], [7.3, 0.37, 7.98], [9.33, 5.65, 8.87], [0.69, 7.06, 4.71], [7.35, 9.66, 10.49], [6.34, 4.41, 4.74], [7.0, 2.84, 6.51], [1.73, 1.7, 2.24], [8.88, 1.59, 0.17], [5.18, 0.3, 1.83], [5.83, 1.65, 4.2], [9.25, 8.72, 3.81], [1.2, 4.67, 3.24]], "O": [[6.54, 9.58, 3.82], [7.3, 8.33, 5.78], [7.21, 6.8, 3.79], [4.64, 6.46, 3.92], [8.61, 2.61, 4.43], [7.72, 0.64, 2.31], [7.12, 5.83, 6.99], [10.56, 0.93, 4.05], [9.43, 7.45, 10.59], [5.3, 2.83, 1.67], [0.76, 2.96, 5.05], [7.61, 3.99, 0.48], [2.94, 6.72, 1.78], [10.37, 4.46, 7.09], [1.17, 5.88, 10.63], [5.44, 4.41, 10.0], [3.73, 10.03, 5.97], [3.52, 1.62, 0.14], [9.33, 6.82, 6.39], [3.29, 8.53, 8.26], [3.11, 0.85, 4.1], [0.17, 3.34, 1.07], [0.09, 3.09, 9.26], [7.83, 8.22, 1.92], [10.14, 9.36, 6.18], [2.76, 10.01, 1.15], [3.66, 6.1, 9.86], [2.98, 7.75, 5.61], [2.94, 4.0, 8.53]], "Si": [[10.5, 10.5, 7.31], [8.34, 6.82, 9.57], [9.64, 3.99, 8.51], [4.27, 3.97, 2.16], [0.09, 9.97, 10.24], [0.71, 6.27, 3.24], [6.71, 8.21, 0.7], [6.32, 0.38, 3.12], [3.03, 9.16, 4.77], [7.84, 7.27, 6.84], [10.27, 6.07, 7.46], [0.03, 8.77, 4.76], [1.86, 6.67, 5.96], [6.4, 5.1, 0.49], [6.33, 4.5, 6.51], [1.51, 3.45, 1.98], [4.09, 2.1, 4.55], [8.09, 1.84, 7.4], [8.38, 0.13, 0.91], [10.04, 2.06, 5.08], [3.29, 10.05, 7.54], [0.36, 7.23, 0.28], [9.45, 8.48, 2.14], [7.01, 2.8, 4.8], [1.67, 8.41, 8.4], [3.34, 4.01, 6.91], [5.02, 1.59, 0.71], [2.13, 3.87, 4.69], [4.18, 9.6, 1.85], [2.71, 5.72, 0.47], [8.03, 9.67, 8.86], [7.66, 2.63, 10.21], [5.81, 0.76, 8.72], [2.26, 0.88, 0.81], [6.05, 5.68, 3.65], [4.28, 4.86, 8.96], [10.5, 2.19, 10.59], [7.58, 8.38, 4.17], [1.51, 0.66, 3.64], [4.24, 7.34, 2.6]]}}, "density": {"method": "The volume that VASP's r²SCAN+rVV10 gave after the learned potential's quench.", "known_error": "It was 4% from the measured density (root mean square) in 45 oxide glasses and dense films.", "g_per_cm3": 2.85}, "thermal_conductivity": {"method": "Calculated by the harmonic theory of Allen and Feldman, in r²SCAN+rVV10 without spin, by our plane-wave PAW DFT code. That relaxed the cell's atoms again at its volume, to 0.003 eV/Å, and found its force constants by perturbation theory, at 500 eV and Γ. They were interpolated to 4×4×4 wavevectors, with the long-ranged forces of the Born charges. A mode's diffusivity sums its couplings to the others by the heat flux, and we gave that sum's delta function a Gaussian's standard deviation of 1.7 meV, which is four spacings of the lower half of the modes. The modes have Bose–Einstein statistics, and the structure is frozen at every temperature. Anharmonicity, the long free paths of sound waves, any electrons' heat and a film's interfaces are left out.", "known_error": "It usually reads low, and it failed its check on films. For about 55 bulk oxide glasses at room temperature, it gave a median 0.8 of the measured value, and 0.65 to 1.1 for eight in ten. About a quarter of those were measured as diffusivities, which we multiplied by our own heat capacities. For 19 oxide and nitride films the median was 0.8 too, but that range was 0.5 to 1.6, and it predicted the changes between one laboratory's films no better than assuming none. In–Zn and In–Ga–Zn oxides read 0.45 to 0.75, and no oxide of Hf or Zr could be checked. Other temperatures are nearly unchecked, and the cold values can be much lower still, as Si₃N₄'s was at 100 K.", "cautions": ["Some of these results are doubtful; see the notes after them."], "at_300_k_w_per_m_k": 1.19, "along_x_y_and_z_at_300_k_w_per_m_k": [1.15, 1.2, 1.22], "by_temperature_w_per_m_k": {"100 K": 0.454, "150 K": 0.719, "200 K": 0.922, "250 K": 1.08, "300 K": 1.19, "400 K": 1.35, "500 K": 1.45, "600 K": 1.51}, "notes_on_the_results": {"cautions": ["In this cell, halving or doubling the Gaussian changes the value at 100 K by 11%."]}}, "dielectric_response": {"method": "Perturbation theory in r²SCAN+rVV10 by our DFT code, on a shifted 2×2×2 mesh, with the ions' part from the harmonic modes at Γ. One soft mode can dominate that part in a cell.", "known_error": "These weren't themselves checked against measurements. In 356 oxide cells both constants were a median 2% above those of a method in VASP, whose static constant erred by about 25% against measured oxides. That one was 1.6 to 1.8 times too high for five of nine films with much La or Zr, and only 0.4 to 0.6 of the four highest measured constants, those of Nb₂O₅, SrTa₂O₆, LaLuO₃ and a bismuth borate.", "electronic_dielectric_constant": 3.27, "static_dielectric_constant": 6.69, "mean_born_charges_e": {"N": -2.25, "O": -1.86, "Si": 3.26}}, "run_times": ["r²SCAN+rVV10 relaxation, perturbation theory with a field and Allen–Feldman sums in our DFT code (103 atoms): 360 s on 16 vCPUs (AMD EPYC)."]}